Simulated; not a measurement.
{"formula": "Cd4Be3Si3O12Se", "space_group": "P-43n", "property": "dielectric response", "method": {"name": "r²SCAN perturbation theory, at 0 K", "program": "dft", "known_error": "In our tests against measurements, in r²SCAN, electronic permittivities of main-group and closed-shell compounds were typically 4% too high (65 crystals), and static ones under 20 were 4% off (85, mostly measured at room temperature)."}, "notes": ["The indices and the reflectance, at normal incidence, hold well below the gap and above the vibrations, and the polarisability is by Clausius and Mossotti's relation.", "Tensors have x along a and y in the plane of a and b, and a Born tensor is that of the atom at its site's listed position, with a row for each direction of the field.", "The listed frequencies are harmonic, at Γ and transverse, with each degenerate set given once. Stability away from Γ wasn't calculated.", "The static permittivity is for a cell that keeps its shape, so it leaves out any part from a piezoelectric strain.", "The remaining notes are on the crystal's structure and ground state.", "The gap in r²SCAN is typically 20 to 30% too narrow, by our tests."], "values": {"static_permittivity": 7.69, "electronic_permittivity": 3.26, "ionic_permittivity": 4.44, "refractive_index": 1.8, "principal_refractive_indices": [1.804, 1.804, 1.804], "birefringence": 0.0, "reflectance_below_the_gap": 0.082, "electronic_polarisability_Å3_per_formula_unit": 31.6, "static_permittivity_tensor": [[7.69, 0, 0], [0, 7.69, 0], [0, 0, 7.69]], "electronic_permittivity_tensor": [[3.26, 0, 0], [0, 3.26, 0], [0, 0, 3.26]], "born_charges_e": [{"site": "Cd", "mean": 2.25, "tensor": [[2.25, 0.08, 0.15], [0.15, 2.25, 0.08], [0.08, 0.15, 2.25]]}, {"site": "Be", "mean": 1.98, "tensor": [[1.99, 0, 0], [0, 1.97, -0.14], [0, 0.14, 1.97]]}, {"site": "Si", "mean": 3.11, "tensor": [[2.93, 0, 0], [0, 3.2, 0.49], [0, -0.49, 3.2]]}, {"site": "O", "mean": -1.91, "tensor": [[-2.05, 0.25, 0.08], [0.01, -1.91, -0.58], [0.12, -0.56, -1.77]]}, {"site": "Se", "mean": -1.32}], "infrared_active_frequencies_cm-1": [83, 102, 113, 149, 190, 204, 317, 341, 416, 498, 512, 546, 708, 742, 770, 915, 926, 946], "permittivity_that_each_adds": [0.1, 0.09, 2.04, 0.0, 0.04, 0.58, 0.01, 0.0, 0.05, 0.11, 0.49, 0.0, 0.21, 0.12, 0.1, 0.29, 0.16, 0.05], "other_optical_frequencies_cm-1": [59, 77, 89, 117, 118, 134, 155, 171, 193, 204, 237, 252, 261, 288, 308, 315, 347, 381, 425, 436, 500, 503, 533, 565, 588, 590, 661, 713, 735, 762, 912, 917, 932, 945, 963, 985, 1022], "highest_polar_longitudinal_frequency_cm-1": 1011}, "structure": {"cell": {"a": 8.516}, "sites": [["Cd", "8e", 0.1767, 0.1767, 0.1767], ["Be", "6c", 0.25, 0.5, 0], ["Si", "6d", 0.25, 0, 0.5], ["O", "24i", 0.0679, 0.3552, 0.645], ["Se", "2a", 0, 0, 0]], "relaxed_in": "r²SCAN", "starting_structure": "a calculated one from the Materials Project"}, "ground_state": {"method": "r²SCAN", "program": "dft", "energy_above_hull_meV_per_atom": 0, "magnetic_order": "none"}, "notes_on_the_results": {"notes": ["Of the 4.44 that the ions add to the mean permittivity, 2.04 comes from the vibration at 113 cm⁻¹ (kinetic energy 63% O, 23% Cd and 10% Si), 0.58 from that at 204 cm⁻¹ (65% O and 20% Cd) and 0.49 from that at 512 cm⁻¹ (68% O, 17% Be and 14% Si). The polar vibrations' mean frequency, weighted by what each adds and taken over inverse squares, is 152 cm⁻¹. That leaves out those under 102 cm⁻¹, which together add only 0.10.", "The lowest optical vibration's kinetic energy is 69% Cd and 26% Se, and the highest one's 63% O and 35% Si."]}, "run_times": {"this_property": ["r²SCAN DFPT Γ-point phonons, permittivity and Born charges with their ground state (46 atoms, 3×3×3 k-mesh, further k-points of its own for the field's response): 8.3 min on 4 vCPUs (Intel Xeon 6975P-C)."]}}